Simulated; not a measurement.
{"formula": "In2SnSe4", "space_group": "C2/m", "property": "band gap", "method": {"name": "HSE06, without phonons or spin–orbit coupling, but for the values that name the coupling", "program": "dft"}, "notes": ["The change that spin–orbit coupling makes to the gap is from HSE06 made self-consistent with it.", "Coordinates of k are in the reciprocal axes of the conventional cell."], "caution": "The crystal's structure or ground state is in some doubt; see the notes after the results.", "structure": {"cell": {"a": 14.916, "b": 4.05, "c": 6.808, "beta": 113.47}, "sites": [["In", "4i", 0.2659, 0, 0.2827], ["Sn", "2a", 0, 0, 0], ["Se", "4i", 0.1302, 0, 0.4623], ["Se", "4i", 0.3563, 0, 0.0085]], "relaxed_in": "r²SCAN+rVV10", "starting_structure": "a calculated one from the Alexandria database"}, "values": {"band_gap_eV": 0.14, "gap_type": "indirect", "valence_top_at": "zone-boundary point k = (1, 0, −0.5)", "conduction_bottom_at": "zone-boundary point k = (0.5, 0.5, −0.5)", "least_direct_gap_eV": 0.83, "least_direct_gap_at": "zone-boundary point k = (1, 0, −0.5)", "band_gap_with_spin_orbit_eV": 0.12, "least_direct_gap_with_spin_orbit_eV": 0.8}, "ground_state": {"method": "r²SCAN+rVV10", "program": "dft", "energy_above_hull_meV_per_atom": 38, "band_gap_eV": 0.0, "band_gap_with_spin_orbit_eV": 0.0, "magnetic_order": "none"}, "notes_on_the_results": {"notes": ["The remaining notes are on the crystal's structure and ground state.", "The ground state's bands, in r²SCAN+rVV10, touch or overlap only slightly, and that functional can close a real gap."], "on_the_method": {"known_error": "In our tests on 27 semiconductors to which it gave under 1 eV, HSE06 missed the measured gap by 0.2 eV on average."}}, "run_times": {"this_property": ["HSE06 single point with band energies, 4 runs (7 atoms): from 23 s (48 k-points, bands at 7 k-points) to 34 s (80 k-points, bands at 7 k-points) on 16 vCPUs (AMD EPYC), summing to 1.8 min.", "HSE06+SOC single point with band energies, 2 runs (7 atoms, 48 k-points): 2.7 min (bands at 2 k-points) and 3.0 min (bands at 5 k-points) on 16 vCPUs (AMD EPYC).", "Together these used 2.0 vCPU-hours."]}}